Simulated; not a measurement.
{"material": "amorphous Si₆₅Al₂₂Y₁₃ oxynitride with 48% N", "family": "silicate glasses and oxynitrides", "design": {"base": "Si", "second": "Al", "second_percent": 22, "third": "Y", "third_percent": 13, "fourth": null, "fourth_percent": 0, "nitrogen": 48}, "nominal_atomic_percent": {"Al": 8.9, "N": 28.58, "O": 30.96, "Si": 26.3, "Y": 5.26}, "method": "One cell of this glass, which learned potentials quenched from the melt and DFT then relaxed. One cell's values scatter about the glass's. Springs kept the hot anions from pairing. So fast a quench leaves more disorder than a real glass has, and the composition may really crystallise or unmix. VASP then calculated the cells in r²SCAN+rVV10 at one k-point, without spin. A cell counts as relaxed if no force is over 0.15 eV/Å. A learned potential proposes how the ions follow a strain or a field, and directions in which it slides are pinned. That can leave one cell's modulus a fifth too high. The moduli are Voigt's averages, an upper bound. Neighbours are counted within 1.32 times the cation's usual distance to its three nearest anions, and their means are over the cations. The mean bond length averages each kind of bond's median. The formation energy is from the elements' crystals and molecules, whose runs had their own cutoff and k-meshes, with no correction. The electrons' responses are plain r²SCAN's. The spectrum is of independent electrons on a finer mesh, with the empty bands raised by HSE06's shift. Tauc's line is fitted where α is 30,000 to 200,000 per cm, and no gap is given where it ends well below the cells' lowest transitions. The index is at 633 nm, from ε∞ in a finite field, with that spectrum's dispersion.", "check_against_measurements": {"summary": "Against measurements on dense films and bulk glasses of oxides and oxynitrides, this method's mean error, and its root-mean-square error in a change, were: density 1% low and 5% (45 cases); Young's modulus 18% low and 21% (29 cases); index 1% high and 3% (34 cases); dielectric constant κ 3% low and 37% (76 cases); Tauc gap 13% low and 23% (31 cases, and 1 with no value). Over amorphous materials of all sorts, they were 1% high and 2% for 50 bond lengths, and 1% high and 13% for 53 coordination numbers. No formation energy or thermal conductivity was compared.", "properties": {"density": {"bar": "met", "least_change_taken_as_resolved": "12%"}, "Young's modulus": {"bar": "missed, with an error in a change of 21% (23% among films), against a bar of 11% and 64% for predicting no change", "least_change_taken_as_resolved": "26%"}, "refractive index": {"bar": "missed, with an error in a change of 4.1% among films, against a bar of 3.5% and 19% for predicting no change", "least_change_taken_as_resolved": "7%"}, "dielectric constant κ": {"bar": "missed, with an error in a change of 37% (45% among films), against a bar of 15% and 90% for predicting no change", "least_change_taken_as_resolved": "45%"}, "Tauc gap": {"bar": "missed, with an error in a change of 23%, against a bar of 9% and 39% for predicting no change", "least_change_taken_as_resolved": "26%"}, "mean bond length": {"bar": "missed, with an error in a change of 2.7% among films, against a bar of 2% and 22% for predicting no change", "least_change_taken_as_resolved": "4%"}, "mean coordination number": {"bar": "missed, with an error in a change of 13% (15% among films), against a bar of 10% and 69% for predicting no change", "least_change_taken_as_resolved": "17%"}}}, "atoms_in_the_cell": {"Al": 9, "N": 29, "O": 31, "Si": 26, "Y": 6}, "density_g_per_cm3": 3.247, "youngs_modulus_gpa": 144.444, "mean_coordination": 4.341, "mean_bond_length_angstrom": 1.867, "formation_energy_ev_per_atom": -2.191, "bulk_modulus_gpa": 109.74, "shear_modulus_gpa": 56.396, "failures": [], "structure_from_the_learned_potential": {"cubic_cell_side_angstrom": 10.728, "positions_angstrom": {"Al": [[2.266, 5.967, 1.253], [6.311, 1.545, 6.617], [0.993, 10.426, 0.987], [5.809, 4.437, 2.086], [5.393, 4.323, 4.764], [7.072, 9.847, 4.658], [6.016, 7.966, 10.103], [8.542, 8.549, 0.208], [2.288, 5.95, 8.741]], "N": [[3.534, 4.824, 4.838], [3.419, 4.659, 9.483], [1.127, 6.249, 10.416], [5.566, 6.046, 3.03], [8.86, 10.055, 4.16], [5.602, 3.167, 3.394], [10.652, 0.964, 0.024], [9.372, 5.452, 3.84], [7.592, 2.846, 7.534], [5.185, 3.129, 6.434], [2.861, 7.65, 0.827], [3.827, 2.133, 0.356], [1.235, 3.352, 10.341], [1.526, 1.731, 1.95], [9.412, 6.442, 6.529], [6.413, 0.232, 8.11], [2.881, 10.401, 1.277], [9.773, 4.013, 6.106], [7.697, 4.462, 1.727], [1.141, 6.114, 5.451], [6.072, 0.669, 4.958], [1.423, 5.853, 2.891], [6.962, 5.008, 5.728], [10.298, 3.188, 2.102], [2.286, 7.855, 8.764], [10.285, 2.402, 8.295], [1.068, 4.81, 7.86], [2.327, 9.174, 6.281], [0.274, 1.142, 4.28]], "O": [[4.925, 6.758, 9.658], [5.002, 9.231, 0.102], [9.748, 5.882, 1.305], [1.082, 0.039, 8.413], [9.423, 7.426, 9.799], [7.671, 9.989, 10.424], [5.644, 4.473, 0.259], [3.779, 1.207, 3.249], [6.076, 0.726, 2.199], [2.161, 0.958, 6.064], [6.987, 8.306, 8.616], [4.393, 8.768, 2.698], [3.727, 7.466, 4.653], [7.29, 9.153, 6.334], [6.444, 8.294, 3.991], [3.322, 6.57, 6.997], [6.181, 4.777, 8.575], [8.904, 1.351, 6.024], [9.21, 0.018, 8.579], [4.706, 8.847, 7.473], [9.024, 8.632, 1.869], [3.282, 4.585, 1.941], [9.716, 4.722, 9.667], [10.596, 10.121, 6.248], [0.543, 9.827, 2.613], [10.428, 7.868, 3.939], [7.187, 7.457, 0.538], [0.616, 9.051, 10.684], [2.906, 2.269, 8.485], [1.665, 3.372, 4.043], [7.439, 1.703, 10.115]], "Si": [[7.738, 0.375, 9.215], [9.258, 4.533, 2.291], [0.077, 5.374, 6.589], [5.523, 1.496, 3.523], [3.17, 8.258, 7.392], [4.97, 5.185, 9.684], [3.781, 8.967, 1.21], [0.284, 3.793, 8.992], [2.54, 4.623, 3.404], [5.008, 7.523, 3.597], [9.878, 9.168, 3.13], [0.46, 2.395, 0.792], [1.43, 10.455, 6.854], [10.186, 6.127, 10.488], [2.9, 6.272, 5.432], [3.138, 1.331, 1.67], [9.172, 2.674, 6.959], [2.947, 3.034, 9.9], [0.623, 2.368, 3.276], [6.474, 4.043, 7.091], [1.707, 7.923, 10.33], [9.818, 0.37, 5.104], [6.23, 9.331, 7.575], [10.575, 0.869, 9.066], [0.24, 6.347, 3.971], [8.641, 5.229, 5.497]], "Y": [[9.129, 8.362, 7.476], [7.619, 3.827, 10.199], [5.578, 0.665, 0.207], [7.643, 6.805, 2.57], [2.29, 10.377, 4.117], [2.899, 2.968, 6.498]]}}, "structure_relaxed_by_dft": {"cubic_cell_side_angstrom": 10.72, "positions_angstrom": {"Al": [[2.259, 5.976, 1.268], [6.301, 1.547, 6.616], [0.997, 10.428, 0.992], [5.803, 4.447, 2.074], [5.385, 4.293, 4.781], [7.064, 9.859, 4.641], [6.021, 7.963, 10.101], [8.566, 8.545, 0.191], [2.308, 5.945, 8.723]], "N": [[3.54, 4.821, 4.834], [3.429, 4.641, 9.442], [1.135, 6.246, 10.428], [5.555, 6.077, 2.98], [8.851, 10.067, 4.144], [5.589, 3.174, 3.382], [10.654, 0.962, 0.017], [9.359, 5.441, 3.84], [7.582, 2.845, 7.542], [5.18, 3.129, 6.435], [2.856, 7.66, 0.855], [3.833, 2.15, 0.358], [1.242, 3.352, 10.336], [1.523, 1.731, 1.946], [9.402, 6.441, 6.516], [6.405, 0.231, 8.098], [2.886, 10.41, 1.253], [9.759, 4.012, 6.114], [7.682, 4.451, 1.726], [1.139, 6.11, 5.453], [6.055, 0.677, 4.956], [1.425, 5.853, 2.904], [6.951, 4.997, 5.713], [10.293, 3.194, 2.105], [2.296, 7.849, 8.774], [10.289, 2.397, 8.286], [1.058, 4.821, 7.867], [2.3, 9.115, 6.261], [0.283, 1.15, 4.298]], "O": [[4.922, 6.762, 9.656], [5.025, 9.21, 0.155], [9.725, 5.89, 1.31], [1.078, 0.016, 8.392], [9.437, 7.42, 9.771], [7.666, 9.971, 10.408], [5.642, 4.472, 0.252], [3.77, 1.211, 3.253], [6.054, 0.711, 2.201], [2.187, 0.914, 6.05], [6.972, 8.302, 8.599], [4.317, 8.803, 2.762], [3.76, 7.449, 4.692], [7.276, 9.148, 6.312], [6.44, 8.316, 3.957], [3.308, 6.543, 7.013], [6.18, 4.785, 8.566], [8.888, 1.344, 6.028], [9.2, 0.019, 8.563], [4.694, 8.834, 7.447], [9.026, 8.646, 1.855], [3.278, 4.591, 1.931], [9.714, 4.711, 9.675], [10.576, 10.1, 6.238], [0.561, 9.816, 2.622], [10.393, 7.86, 3.934], [7.215, 7.436, 0.51], [0.613, 9.046, 10.69], [2.886, 2.25, 8.476], [1.677, 3.365, 4.038], [7.43, 1.699, 10.112]], "Si": [[7.727, 0.371, 9.203], [9.24, 4.529, 2.294], [0.072, 5.374, 6.593], [5.513, 1.504, 3.523], [3.159, 8.24, 7.392], [4.967, 5.186, 9.673], [3.775, 8.976, 1.234], [0.291, 3.788, 8.99], [2.546, 4.622, 3.403], [5.004, 7.533, 3.594], [9.871, 9.173, 3.126], [0.457, 2.397, 0.79], [1.422, 10.414, 6.834], [10.186, 6.124, 10.486], [2.894, 6.259, 5.439], [3.137, 1.342, 1.666], [9.162, 2.671, 6.961], [2.951, 3.03, 9.89], [0.621, 2.363, 3.28], [6.473, 4.045, 7.089], [1.711, 7.919, 10.334], [9.809, 0.378, 5.1], [6.215, 9.326, 7.555], [10.573, 0.862, 9.053], [0.231, 6.34, 3.976], [8.63, 5.227, 5.496]], "Y": [[9.102, 8.362, 7.445], [7.617, 3.826, 10.18], [5.57, 0.66, 0.203], [7.643, 6.822, 2.556], [2.342, 10.314, 4.103], [2.89, 2.934, 6.487]]}}, "run_times": ["melt and quench on the learned potential PET-MAD-S 1.6 (with VASP's single points, to correct its pressure), 6 runs (99 to 104 atoms): 5,403 to 7,793 s each on 4 vCPUs (AMD EPYC).", "r²SCAN+rVV10 relaxation in VASP, 6 runs (99 to 104 atoms): 174 to 366 s each on 16 vCPUs (AMD EPYC, Intel Xeon).", "r²SCAN response to a field in VASP, 4 runs (99 to 104 atoms): 520 to 1,455 s each on 16 vCPUs (AMD EPYC, Intel Xeon).", "r²SCAN+rVV10 force constants in VASP, 4 runs (99 to 104 atoms): 359 to 580 s each on 16 vCPUs (AMD EPYC, Intel Xeon).", "r²SCAN+rVV10 elastic constants in VASP, 6 runs (99 to 104 atoms): 588 to 870 s each on 16 vCPUs (AMD EPYC, Intel Xeon).", "HSE06 levels in VASP, 4 runs (99 to 104 atoms): 107 to 165 s each on 16 vCPUs (AMD EPYC, Intel Xeon).", "r²SCAN optical spectrum in VASP, 4 runs (99 to 104 atoms): 422 to 810 s each on 16 vCPUs (AMD EPYC, Intel Xeon)."]}